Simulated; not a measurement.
{"formula": "Ca2Rh5InSi2", "space_group": "P4/mbm", "property": "electric field gradients and quadrupole couplings", "method": {"name": "r²SCAN", "program": "dft", "known_error": "In our tests on 74 crystals, 83 quadrupole couplings of various elements lay typically 10% from the measured ones, and within 25% four times in five, though small ones can be far off."}, "notes": ["The gradients are for atoms at rest. Vzz is the tensor's principal value of largest size. A coupling is the size of eQVzz/h, for the isotope's tabulated quadrupole moment Q (Stone, IAEA, INDC(NDS)-0833, 2021). A site's number counts its element's sites in the structure's order.", "Spin–orbit coupling is left out, which can move the gradients at and beside In. In our tests it moved some heavy elements' by next to nothing, and Bi's in Bi₂Se₃ by over half."], "caution": "Some of these results are doubtful; see the notes after them.", "values": {"sites": {"Ca": {"Vzz_1e21_V_per_m2": 2.64, "asymmetry": 0.87, "isotope": "43Ca", "quadrupole_coupling_size_MHz": 2.6, "highest_NQR_line_MHz": 0.512}, "Rh1": {"Vzz_1e21_V_per_m2": -5.02, "asymmetry": 0.44}, "Rh2": {"Vzz_1e21_V_per_m2": 2.27, "asymmetry": 0.62}, "In": {"Vzz_1e21_V_per_m2": 8.29, "asymmetry": 0.0, "Vzz_axis": "along c", "isotope": "115In", "quadrupole_coupling_size_MHz": 155, "highest_NQR_line_MHz": 25.8}, "Si": {"Vzz_1e21_V_per_m2": -1.43, "asymmetry": 0.89}}}, "structure": {"cell": {"a": 9.995, "c": 3.311}, "sites": [["Ca", "4g", 0.1743, 0.6743, 0], ["Rh", "2c", 0, 0.5, 0.5], ["Rh", "8j", 0.0694, 0.217, 0.5], ["In", "2a", 0, 0, 0], ["Si", "4g", 0.376, 0.876, 0]], "relaxed_in": "r²SCAN", "starting_structure": "a calculated one from the Alexandria database"}, "ground_state": {"method": "r²SCAN", "program": "dft", "energy_above_hull_meV_per_atom": 0, "magnetic_order": "none"}, "notes_on_the_results": {"notes": ["By Löwdin's projections, In's p orbital along the axis of Vzz holds 0.65 electrons, and the two across it 0.83 each on average. These counts move charge from anions to cations, so they compare only between sites with like neighbours, and to about 0.03 electron. In our tests an imbalance of under 0.2 electron followed the gradient poorly.", "At Ca, Rh1, Rh2 and Si, a coarser mesh of k-points may change the gradient by up to a quarter, or by 0.04 × 10²¹ V/m² where it is small.", "Where the asymmetry is near 1, Vzz's sign and axis say little."]}, "run_times": {"this_property": ["r²SCAN single point with electric field gradients, 2 runs (20 atoms): 8 s (288 k-points) and 13 s (600 k-points) on 16 vCPUs (AMD EPYC).", "r²SCAN single point (20 atoms, 288 k-points): 14 s on 16 vCPUs (AMD EPYC).", "Together these used 9.3 vCPU-minutes."]}}